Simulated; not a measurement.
{"formula": "C16H14Cl2N2O2", "space_group": "P-1", "property": "electric field gradients and quadrupole couplings", "method": {"name": "r²SCAN+rVV10", "program": "dft", "known_error": "In our tests on 74 crystals, 83 quadrupole couplings of various elements lay typically 10% from the measured ones, and within 25% four times in five, though small ones can be far off."}, "notes": ["The gradients are for atoms at rest. Vzz is the tensor's principal value of largest size. A coupling is the size of eQVzz/h, for the isotope's tabulated quadrupole moment Q (Stone, IAEA, INDC(NDS)-0833, 2021). A site's number counts its element's sites in the structure's order.", "Our tests had no ²H, and no ¹⁴N in a molecule. Where water or a CH₃, NH₃ or NH₄ group turns, a measured coupling is an average, and can be far smaller.", "The remaining notes are on the crystal's structure and ground state.", "In a crystal of molecules, the gap in r²SCAN+rVV10 was typically 35 to 45% narrower than by G₀W₀ in our tests."], "caution": "Some of these results are doubtful; see the notes after them.", "values": {"sites": {"C1": {"Vzz_1e21_V_per_m2": 2.18, "asymmetry": 0.21}, "C2": {"Vzz_1e21_V_per_m2": -3.34, "asymmetry": 0.25}, "C3": {"Vzz_1e21_V_per_m2": 3.1, "asymmetry": 0.22}, "C4": {"Vzz_1e21_V_per_m2": 1.24, "asymmetry": 0.57}, "C5": {"Vzz_1e21_V_per_m2": 3.45, "asymmetry": 0.29}, "C6": {"Vzz_1e21_V_per_m2": 3.32, "asymmetry": 0.93}, "C7": {"Vzz_1e21_V_per_m2": 2.52, "asymmetry": 0.13}, "C8": {"Vzz_1e21_V_per_m2": 0.92, "asymmetry": 0.82}, "H1": {"Vzz_1e21_V_per_m2": 2.85, "asymmetry": 0.07, "isotope": "2H", "quadrupole_coupling_size_MHz": 0.197, "highest_NQR_line_MHz": 0.151}, "H2": {"Vzz_1e21_V_per_m2": 2.85, "asymmetry": 0.06, "isotope": "2H", "quadrupole_coupling_size_MHz": 0.197, "highest_NQR_line_MHz": 0.151}, "H3": {"Vzz_1e21_V_per_m2": 2.14, "asymmetry": 0.28, "isotope": "2H", "quadrupole_coupling_size_MHz": 0.148, "highest_NQR_line_MHz": 0.121}, "H4": {"Vzz_1e21_V_per_m2": 2.82, "asymmetry": 0.04, "isotope": "2H", "quadrupole_coupling_size_MHz": 0.195, "highest_NQR_line_MHz": 0.148}, "H5": {"Vzz_1e21_V_per_m2": 2.86, "asymmetry": 0.09, "isotope": "2H", "quadrupole_coupling_size_MHz": 0.197, "highest_NQR_line_MHz": 0.152}, "H6": {"Vzz_1e21_V_per_m2": 2.8, "asymmetry": 0.02, "isotope": "2H", "quadrupole_coupling_size_MHz": 0.193, "highest_NQR_line_MHz": 0.146}, "H7": {"Vzz_1e21_V_per_m2": 2.8, "asymmetry": 0.05, "isotope": "2H", "quadrupole_coupling_size_MHz": 0.193, "highest_NQR_line_MHz": 0.147}, "O": {"Vzz_1e21_V_per_m2": 13.2, "asymmetry": 0.44, "isotope": "17O", "quadrupole_coupling_size_MHz": 8.2, "highest_NQR_line_MHz": 2.37}, "N": {"Vzz_1e21_V_per_m2": -7.9, "asymmetry": 0.67, "isotope": "14N", "quadrupole_coupling_size_MHz": 3.91, "highest_NQR_line_MHz": 3.58}, "Cl": {"Vzz_1e21_V_per_m2": 35.0, "asymmetry": 0.07, "Vzz_axis": "towards a neighbouring C", "isotope": "35Cl", "quadrupole_coupling_size_MHz": 69.1, "highest_NQR_line_MHz": 34.6}}}, "structure": {"cell": {"a": 3.752, "b": 6.121, "c": 15.048, "alpha": 90.34, "beta": 88.77, "gamma": 88.62}, "sites": [["C", "2i", 0.0173, 0.2757, 0.1889], ["C", "2i", 0.016, 0.3343, 0.2787], ["C", "2i", 0.1153, 0.5819, 0.8737], ["C", "2i", 0.1332, 0.4602, 0.6929], ["C", "2i", 0.1509, 0.3986, 0.5995], ["C", "2i", 0.2496, 0.3773, 0.8465], ["C", "2i", 0.262, 0.3164, 0.7583], ["C", "2i", 0.3355, 0.1927, 0.5686], ["H", "2i", 0.1281, 0.1172, 0.1692], ["H", "2i", 0.1144, 0.6286, 0.9432], ["H", "2i", 0.1356, 0.268, 0.3962], ["H", "2i", 0.1389, 0.0681, 0.5559], ["H", "2i", 0.3691, 0.1563, 0.74], ["H", "2i", 0.4815, 0.2216, 0.5067], ["H", "2i", 0.4822, 0.8736, 0.3828], ["O", "2i", 0.1567, 0.1919, 0.3361], ["N", "2i", 0.0056, 0.4684, 0.4564], ["Cl", "2i", 0.4078, 0.1965, 0.9262]], "relaxed_in": "r²SCAN+rVV10", "starting_structure": "a measured one from the Crystallography Open Database"}, "ground_state": {"method": "r²SCAN+rVV10", "program": "dft", "energy_above_hull_meV_per_atom": 289, "magnetic_order": "none"}, "notes_on_the_results": {"notes": ["By Löwdin's projections, Cl's p orbital along the axis of Vzz holds 1.28 electrons, and the two across it 1.94 each on average. These counts move charge from anions to cations, so they compare only between sites with like neighbours, and to about 0.03 electron. In our tests such counts followed large changes of a gradient, but not always those of about 10%.", "Where the asymmetry is near 1, Vzz's sign and axis say little.", "The remaining notes are on the crystal's structure and ground state.", "Its volume ends 7% smaller than in the measured structure from which it began. The calculation leaves out thermal and zero-point expansion."]}, "run_times": {"this_property": ["r²SCAN+rVV10 single point with electric field gradients (36 atoms, 108 k-points): 13 s on 16 vCPUs (AMD EPYC).", "r²SCAN+rVV10 single point (36 atoms, 108 k-points): 18 s on 16 vCPUs (AMD EPYC).", "Together these used 8.3 vCPU-minutes."]}}